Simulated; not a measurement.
{"formula": "BaAgTeBr", "space_group": "P4/nmm", "property": "relaxed structure and formation energy", "method": {"name": "r²SCAN+rVV10", "program": "dft"}, "notes": ["A learned potential took the relaxation's first steps, and DFT finished it. No distortion of lower symmetry was looked for, except any that an order of spins or orbitals brings, so the crystal may be unstable against one.", "The values with spin–orbit coupling rest on a further run, with no atom moved. All the others leave it out.", "The hull is built from a list of measured and predicted phases of these elements, in the same method. Most of those were relaxed by a learned potential and then loosely by DFT, which in a few left the potential's cell as it was.", "In our tests the cohesive energies of 22 transition metals missed by 0.4 eV per atom on average, and a compound carries its elements' errors in proportion.", "Our list of phases has no other structure of this formula, so none was compared.", "r²SCAN+rVV10 puts Cu's and Ag's filled d levels too high, so such a compound's gap is typically 0.6 to 1.1 eV too narrow, and can close.", "With spin–orbit coupling a gap in r²SCAN+rVV10 is usually too narrow, so it needn't be nearer the real one than the gap without."], "values": {"formation_energy_eV_per_atom": -1.488, "energy_above_hull_meV_per_atom": 44, "cohesive_energy_eV_per_atom": 3.83, "band_gap_eV": 1.13, "gap_is_direct": true, "least_direct_gap_eV": 1.13, "density_g_per_cm3": 6.23, "volume_Å3_per_atom": 30.16, "magnetic_order": "none", "formation_energy_with_spin_orbit_eV_per_atom": -1.482, "band_gap_with_spin_orbit_eV": 0.99, "least_direct_gap_with_spin_orbit_eV": 0.99, "dimensions_of_bonding": 3, "is_polar": false, "nearest_neighbours_Å": {"Ag–Te": 2.92, "Ba–Br": 3.21}, "neighbours": {"Ag": "4 Te at 2.92 Å and 4 Ag at 3.49 Å [AgTe₄ tetrahedron, angles 107 to 115°]", "Ba": "4 Br at 3.21 Å and 4 Te at 3.73 Å [1 more Te at 4.47 Å]", "Te": "4 Ag at 2.92 Å and 4 Ba at 3.73 Å", "Br": "4 Ba at 3.21 Å"}, "shortest_distances_of_other_pairs_Å": {"Ag–Ba": 3.81}, "lowest_mixture_of_other_formulas": [{"formula": "BaAg2Te2", "space_group": "Pnma", "share_of_atoms": 0.625, "formation_energy_eV_per_atom": -0.917, "structure_is_from": "the Materials Project"}, {"formula": "BaBr2", "space_group": "Pnma", "share_of_atoms": 0.375, "formation_energy_eV_per_atom": -2.556, "structure_is_from": "the Materials Project"}], "energy_above_that_mixture_meV_per_atom": 44}, "structure": {"origin_choice": 2, "cell": {"a": 4.932, "c": 9.918}, "sites": [["Ag", "2a", 0.75, 0.25, 0], ["Ba", "2c", 0.25, 0.25, 0.2926], ["Te", "2c", 0.25, 0.25, 0.8418], ["Br", "2b", 0.75, 0.25, 0.5]], "relaxed_in": "r²SCAN+rVV10", "before_relaxation": {"source": "a calculated one from the Alexandria database", "space_group": "P4/nmm", "origin_choice": 2, "cell": {"a": 5.007, "c": 10.123}, "sites": [["Ag", "2a", 0.75, 0.25, 0], ["Ba", "2c", 0.25, 0.25, 0.2942], ["Te", "2c", 0.25, 0.25, 0.8442], ["Br", "2b", 0.75, 0.25, 0.5]]}}, "notes_on_the_results": {"notes": ["Through its 4 Te, Ag shares edges with 4 Ag and 4 Ba, and corners with 4 Ag (Ag–Te–Ag 115°) and 8 Ba. Through its 4 Te and 4 Br, Ba shares faces with 4 Ba, edges with 4 Ag and 4 Ba, and corners with 8 Ag and 4 Ba.", "The formation energy is relative to fcc Ag, bcc Ba, trigonal Te and solid Br₂.", "No moments survive from a start with parallel spins.", "The band gap is direct, at Γ."], "on_the_method": {"known_error": "On compounds with a large volume per atom in our tests, it missed measured formation enthalpies by 0.06 eV per atom and volumes by 1.7% on average. Its competing phases and elements may have used any of our builds. Put on one zero, their energies agreed within 0.13 meV per atom in nine of ten, but about one magnetic run in fifty ended in another state."}}, "run_times": {"relaxation_and_ground_state": ["The learned potential PET-MAD, first guess at the structure, which DFT may not use (8 atoms): 9 s on 4 vCPUs (AMD EPYC).", "r²SCAN+rVV10 single point, 3 runs (8 atoms): from 14 s (32 k-points) to 23 s (192 k-points) on 4 vCPUs (Intel Xeon), summing to 60 s.", "r²SCAN+rVV10 relaxation (8 atoms, 75 k-points, 6 steps): 26 s on 4 vCPUs (Intel Xeon).", "r²SCAN+rVV10 single point with band energies, 2 runs (8 atoms, 75 k-points): 16 s (bands at 3 k-points) and 24 s (bands at 45 k-points) on 4 vCPUs (Intel Xeon).", "r²SCAN+rVV10+SOC single point with band energies, 2 runs (8 atoms, 32 k-points): 4 s (bands at 11 k-points) and 5 s (with a search for the band edges over many further k-points) on 16 vCPUs (AMD EPYC).", "Together these used 11 vCPU-minutes."]}}